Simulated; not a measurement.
{"material": "amorphous Zr₅₆B₂₅Ir₁₄Si₅", "nominal_atomic_percent": {"B": 25.0, "Ir": 14.0, "Si": 5.0, "Zr": 56.0}, "how_its_cells_were_made": "The learned potential PET-MAD-S 1.6 cooled 6 melts of about 100 atoms (starting temperature 4100 to 4400 K) at 110 to 120 K/ps, with its pressure corrected to DFT's, to 45% of their starting temperature, and then to 300 K in a few ps. VASP, in r²SCAN at one k-point, without spin, then relaxed each glass's atoms and volume at 0 K. So fast a quench leaves more disorder than a real glass has, and the composition may really crystallise or unmix.", "cells": 6, "density": {"method": "The volume that VASP's r²SCAN gave after the learned potential's quench.", "known_error": "Against 31 measured amorphous metals it was 3% high on average, and its root-mean-square error in a change was 9%.", "g_per_cm3": 7.92}, "resistivity": {"method": "Calculated by the Kubo–Greenwood formula, in r²SCAN without spin, by our plane-wave PAW DFT code, at 500 eV on a shifted 3×3×3 mesh. The formula's delta function is broadened to a half-width of 0.1 eV at 1/e of its height. The cells' conductivities are averaged over the axes and then over the cells. The structure is VASP's relaxed one, with no thermal motion, so the temperature enters only by the Fermi function. Spin–orbit coupling, localisation beyond the cell, and a real sample's impurities, voids and surfaces are left out.", "known_error": "It narrowly missed our bar on 93 measured amorphous metals with under 40% of Mn, Fe and Co. It was about 10% low on average, and the root-mean-square error of the logarithm was 26% (32% among films), against 53% for one constant. By a split made afterwards, the 71 that are based on transition metals give 21% against 28%, with 83% of clearly different pairs in the right order, where our bar is 85%. All ten that measure over 300 µΩ cm came out at 0.4 to 0.7 of that. Only one of the 93 held nitrogen, and none was a boride or phosphide of an early transition metal.", "numerical_tests": "In tests on other cells, a 4×4×4 mesh moved seven resistivities by −2 to +7%. In PBEsol, 200 atoms moved three glasses' by about 1%, and raised a better conductor's by 19%. Our own sum on VASP's matrix elements agreed within 3% in three cells, in r²SCAN and PBEsol.", "cautions": ["Some of these results are doubtful; see the notes after them."], "at_300_k_microohm_cm": 208.0, "its_standard_error_over_the_cells": 5.0, "by_cell_microohm_cm": {"1": 213.0, "2": 186.0, "3": 220.0, "4": 199.0, "5": 216.0, "6": 217.0}, "at_other_broadenings_microohm_cm": {"0.05 eV": 219.0, "0.2 eV": 201.0, "0.4 eV": 191.0}, "notes_on_the_results": {"cautions": ["In cells 3 and 6, the program found no broadening at which the conductivity is level at 300 K.", "The ten checked alloys that were calculated at over 200 µΩ cm came out at 0.5 to 1.4 of their measured values, and mostly too low."]}}, "thermal_conductivity": {"method": "The electrons' part is from the same Kubo–Greenwood sums, in r²SCAN without spin, by our plane-wave PAW DFT code. The vibrations' part is by the harmonic theory of Allen and Feldman, in r²SCAN without spin, by our plane-wave PAW DFT code. That relaxed the atoms of cells 1 and 2 again, and found the force constants by perturbation theory, at 500 eV and Γ with the levels smeared by 0.2 eV. They were interpolated to 4×4×4 wavevectors, and the theory's delta function was given a standard deviation of 0.56 to 0.59 meV. The structure is frozen at every temperature. Anharmonicity and the long free paths of sound waves are left out.", "known_error": "It failed our check on 17 totals from laboratories, with a root-mean-square error of the logarithm of 44%, against 42% for a guess from one resistivity for all. Without one paper's three Fe–Sn films, whose values are indirect, those are 27 and 39%. By a split made afterwards, the seven non-magnetic ones, all bulk glasses of Zr or Pd, give 9 and 15%, but are too few to judge by. The electrons' part has the resistivity's error. In five non-magnetic glasses the vibrations' part was 0.4 to 0.8 of what the measured total leaves after the Wiedemann–Franz law. Only room temperature was compared.", "total_at_300_k_w_per_m_k": 3.96, "electrons_part_at_300_k_w_per_m_k": 3.49, "their_lorenz_number_v2_per_k2": 2.42e-08, "vibrations_part_at_300_k_w_per_m_k": 0.47, "total_by_temperature_w_per_m_k": {"100 K": 1.55, "150 K": 2.18, "200 K": 2.78, "250 K": 3.37, "300 K": 3.96, "400 K": 5.16, "500 K": 6.38, "600 K": 7.63}}, "thermopower": {"method": "The same Kubo–Greenwood sums, in r²SCAN without spin, by our plane-wave PAW DFT code.", "known_error": "It isn't converged in the mesh or the broadening, and halving or doubling that flipped its sign in about a third of 270 alloys. In three papers' nine glasses, eight of them based on Ca or Ga, its sign was right, and its root-mean-square error was 4 µV/K, against 6 for guessing zero. It didn't follow their changes with composition.", "at_300_k_microvolt_per_k": -1.7, "its_standard_error_over_the_cells": 2.0, "at_other_broadenings_microvolt_per_k": {"0.05 eV": -2.9, "0.2 eV": 0.1}}, "density_of_states": {"method": "Our sums over the same levels, in r²SCAN without spin, by our plane-wave PAW DFT code, each broadened by exp(−x²/s²) with s = 0.15 eV, and counting both spins.", "known_error": "It wasn't checked against measurements. A measured Sommerfeld coefficient is larger than the bare one, by the electrons' coupling to vibrations and spins.", "at_the_fermi_level_per_ev_and_atom": 0.63, "bare_sommerfeld_coefficient_mj_per_k2_and_mole_of_atoms": 1.5, "by_depth_below_the_fermi_level_per_ev_and_atom": {"0.5 eV": 0.76, "1 eV": 0.78, "1.5 eV": 0.75, "2 eV": 0.69, "2.5 eV": 0.68, "3 eV": 0.78, "3.5 eV": 0.9, "4 eV": 0.81, "4.5 eV": 0.62, "5 eV": 0.41, "5.5 eV": 0.23, "6 eV": 0.11, "6.5 eV": 0.09, "7 eV": 0.13, "7.5 eV": 0.16, "8 eV": 0.14}}, "thermodynamics": {"method": "Our harmonic sums over the modes of cells 1 and 2, in r²SCAN without spin, by our plane-wave PAW DFT code, at constant volume and with no part for electrons or spins.", "known_error": "They weren't checked against measurements. They leave out anharmonicity, expansion, the glass transition and the configurational entropy.", "heat_capacity_j_per_g_k": {"100 K": 0.16, "150 K": 0.206, "200 K": 0.233, "250 K": 0.252, "300 K": 0.264, "400 K": 0.279, "500 K": 0.287, "600 K": 0.292}, "vibrational_entropy_at_300_k_j_per_k_and_mole_of_atoms": 29.5, "zero_point_energy_mev_per_atom": 44.9}, "run_times": ["r²SCAN ground state and Kubo–Greenwood sums in our DFT code, 6 runs (98 to 102 atoms): 184 to 234 s each on 16 vCPUs (AMD EPYC).", "r²SCAN relaxation, perturbation theory and Allen–Feldman sums in our DFT code, 2 runs (98 to 102 atoms): 654 to 744 s each on 16 vCPUs (AMD EPYC)."]}